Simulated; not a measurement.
{"title": "A matched pair for the selective deposition of HfO₂: HfCl₄, with no inhibitor, on H-terminated Si(110) and on SiO₂", "precursor": "HfCl₄ [hafnium tetrachloride]", "series": ["Selective deposition: HfCl₄ [hafnium tetrachloride], with no inhibitor, on two surfaces. The first is each member in turn, and the second is amorphous SiO₂ with 4.1 OH per nm²", "Selective deposition: each precursor, with no inhibitor, on two surfaces. The first is Si(110), with one H on each top Si atom, and the second is amorphous SiO₂ with 4.1 OH per nm²"], "method": "Plane-wave PAW DFT, on periodic slabs. Learned potentials quenched any glass and proposed the poses and paths, and r²SCAN+rVV10 refined the lowest, so it gives the structures, bond lengths and charges. The other functionals' energies are single points on those structures, with hybrids only where the slab has a gap. A lower pose or path may exist, and only a few sorts of first reaction were searched.", "known_errors": "Such calculations failed our test of whether they predict a measured selectivity. A kinetic rule, which we fixed beforehand, turned their energies into a call of growth on one surface, on the other, or with no selectivity. It was right for 22 of 50 published cases (44%), where always saying “no selectivity” is right for 25. Of the 25 selective cases it got 6 and had 3 backwards, and it called 9 of the other 25 selective. Where all the functionals agreed it was right for 19 of 38. On 24 further cases it got 11, as does that same guess. This tests the slabs, the energies and that rule together, and says nothing of any one energy's accuracy. The simpler comparisons of rates that are given here weren't tested themselves, and neither they nor the methods' agreement should be read as a forecast of whether or where a film grows. Each surface is one small, ideal patch, which is taken to stay as it is. A rate is that of the most reactive site that was found, however scarce, so a face with few such sites can seem as reactive as one with many. Steps, grain boundaries, dirt, later reactions, the precursor's decomposition in the gas and the growth of nuclei are left out, so a ratio of first steps' rates isn't a film's selectivity. This method's transition states missed our check against measurements: r²SCAN+rVV10 put 18 of 19, mostly of small molecules on silicon and metals, lower against the gas than experiments do, and was off by 0.38 eV on average (76% of their mean size, or 3.7 decades in a rate at 250 °C), and rev-vdW-DF2 by 0.30 eV (59%). A second check judged r²SCAN+rVV10's mean errors by pass marks that we fixed beforehand. Its measurements are mostly of small molecules, and its desorptions mostly of weakly bound ones, near 200 K. The 55 free-energy barriers to desorption from metals were 22% off, mostly too high, which passes, but is no better than guessing one value for all (rev-vdW-DF2 was 30% off, mostly too low, and misses). Without Au and Ag r²SCAN+rVV10's error is 32%, which would miss. The 31 on bare oxides and graphite were 18% off, which passes (rev-vdW-DF2 was 29% off, and misses). The 20 prefactors of desorption were 1.5 decades off, mostly too high, which only just passes, but is no better than guessing one value for all. The 16 free-energy barriers to a first reaction on metals were 26% off, mostly too low, which misses (rev-vdW-DF2 was 26% off, mostly too low, and misses). The 14 free-energy barriers to a layer's decomposition on metals were 51% off, mostly too high, which misses, and is no better than guessing one value for all (rev-vdW-DF2 was 50% off, and misses). The worst was four times too high, in a perfect layer that left its fragments no free site, and 3 more layers gave no value. The 10 chances that a precursor reacts at a collision were 4.2 decades off, too high in 8, which misses, and is no better than guessing one value for all (rev-vdW-DF2 was 4.0 decades off, too high in 8, and misses). About half of those references are our estimates from the dose that saturates a face, whereas the calculation is for its best site. The 12 chances that H₂ or CH₄ reacts at a collision with a metal were 1.6 decades off, too high in 12, which passes (rev-vdW-DF2 was 1.0 decades off, too high in 10, and passes). The 43 full layers' densities were 27% off, which misses. On metals the outcome was right for 42 of 43 molecules that react on heating, and 18 of 27 that leave whole, which misses. Another 5 of its slowest cases hadn't ended. No rate was checked for a precursor of Mo, Ru or Hf, on a native oxide, or for any precursor on a layer. The SiO₂ slab isn't in its lowest form. The values here count from the slab as it was prepared, unless they say otherwise.", "definitions": "Energies are electronic ones, in eV, with no zero-point term. A binding energy, a top and a reaction energy count from the surface and the molecule apart, and are negative where they lie lower. A reaction's top is its highest saddle, or what stands in for one, and its products may lie higher still. Its barrier is that top above the whole molecule's bound state, as it's given. No barrier was searched between that state and the gas or a path's start, so the desorption barrier is taken as the binding's size. A reaction's values are those of the site where its path was followed, and its product may lie lower at another. A table of the fastest reaction's rates takes each method's own fastest at each temperature. A star marks what is bound to the surface, and ·H a molecule or ligand that has taken up a hydrogen.", "rates": {"about": "Rates are by transition-state theory, from each named method's energies on r²SCAN+rVV10's structures, with a value for each temperature. The spread is the range of the methods' logarithms. rev-vdW-DF2 and optB88-vdW are close kin, so their agreement shows little. Gases are ideal, with their translation, rigid rotation, symmetry number and spin. Calculated vibrations are r²SCAN+rVV10's harmonic ones, of the whole molecule and of the surface's light atoms that it engages. A small imaginary one counts as real, and any under 50 cm⁻¹ is raised to that. Estimated vibrations come from a rule of ours, which turns a gas's rigid motions into soft vibrations and is fitted to calculated ones, so their prefactors are only typical ones. On 919 calculated states, most of them outside that fit, it misses the free energy's thermal part by 12% on average (about 13-fold in a rate at 280 °C), and by far more with bulky ligands, so it's shifted to match a like calculated state where there is one. Every site is taken to cover 0.2 nm², to match the calculated one, to ignore its neighbours and to trap each molecule that strikes it while it's empty. Desorption follows from that by detailed balance. “At once” marks a constant over kT/h, about 10¹³ s⁻¹, where this theory fails and no spread is given. A reaction's rate is how fast an unreacted site is converted for good, if that were its only reaction. A product can fall back until its by-product leaves, or until a further step uses it up, which is assumed to take a second. Only the time that a site spends unreacted is counted, so a rate can exceed that step's. The rate includes the wait for a molecule, so it can't exceed the collisions, and methods that all reach that limit may still differ on the barrier. Tunnelling, other conformers and a weakly bound molecule's free gliding are left out, so the spread isn't the whole error. These are single steps on an ideal face, and not rates of growth.", "celsius": [150, 250, 350], "pressures_Pa": {"precursor": 10}}, "surfaces": {"H-terminated Si(110)": {"is": "Si(110), with one H on each top Si atom", "slab's_band_edges_from_the_vacuum_eV": {"r²SCAN+rVV10": {"highest_filled": -5.3, "lowest_empty": -3.23}, "HSE06-D3(BJ)": {"highest_filled": -5.52, "lowest_empty": -3.02}}}, "SiO₂": {"is": "amorphous SiO₂ with 4.1 OH per nm²", "note": "This is one patch of 1.5 nm² of one glass, whose sites differ from each other and from other patches'. It has strained small rings, and hollows about 5 Å deep.", "slab's_band_edges_from_the_vacuum_eV": {"r²SCAN+rVV10": {"highest_filled": -8.15, "lowest_empty": -1.93}, "HSE06-D3(BJ)": {"highest_filled": -9.09, "lowest_empty": -1.75}}}}, "precursor_on_the_clean_surfaces": {"H-terminated Si(110)": {"cell": "1.25 nm², 84 atoms before the gas, 2×2 k-points and 510 eV", "whole_molecule": {"held_by": "no bond or hydrogen bond, going by distances", "shortest_distances_Å": {"its Hf to the face's H": 3.06}, "binding_energy_eV": {"r²SCAN+rVV10": -0.37, "rev-vdW-DF2": -0.36, "optB88-vdW": -0.5, "HSE06-D3(BJ)": -0.53, "ωB97M-V": -0.46, "spread": "0.17 eV (46%)"}, "vibrations": "calculated", "desorption": {"log10_rate_constant_per_second": {"r²SCAN+rVV10": ["at once", "at once", "at once"], "rev-vdW-DF2": ["at once", "at once", "at once"], "optB88-vdW": [11.5, 12.4, 13.0], "HSE06-D3(BJ)": [11.1, 12.1, 12.7], "ωB97M-V": [12.0, 12.8, "at once"]}}}, "fastest_reaction_by_r²SCAN+rVV10_at_250_C": {"equation": "Si–H* + HfCl₄ → Si–Cl* + HfHCl₃", "sort": "a swap of its Cl for the hydrogen of the face's Si–H", "lengths_at_its_top_Å": {"Si–H, parting": 1.64, "Si–Cl, forming": 2.59, "Hf–H, forming": 1.92}, "barrier_eV": {"r²SCAN+rVV10": 1.38, "rev-vdW-DF2": 1.33, "optB88-vdW": 1.36, "HSE06-D3(BJ)": 1.3, "ωB97M-V": 1.5, "spread": "0.20 eV (14%)"}, "top_eV": {"r²SCAN+rVV10": 1.01, "rev-vdW-DF2": 0.97, "optB88-vdW": 0.87, "HSE06-D3(BJ)": 0.77, "ωB97M-V": 1.04, "spread": "0.27 eV (27%)"}, "reaction_energy_with_the_by_product_in_the_gas_eV": {"r²SCAN+rVV10": 1.21, "rev-vdW-DF2": 1.13, "optB88-vdW": 1.12, "HSE06-D3(BJ)": 1.1, "ωB97M-V": 1.08, "spread": "0.13 eV (11%)"}, "desorption_barrier_of_the_by_product_eV": {"r²SCAN+rVV10": 0.47, "rev-vdW-DF2": 0.41, "optB88-vdW": 0.53, "HSE06-D3(BJ)": 0.59, "ωB97M-V": 0.52, "spread": "0.18 eV (38%)"}, "vibrations": "calculated", "log10_prefactor_per_second_at_250_C": 11.9}, "log10_rate_of_the_fastest_reaction_per_site_per_second": {"r²SCAN+rVV10": [-13.3, -10.8, -9.1], "rev-vdW-DF2": [-12.8, -10.4, -8.8], "optB88-vdW": [-11.6, -9.5, -8.0], "HSE06-D3(BJ)": [-10.5, -8.5, -7.2], "ωB97M-V": [-13.6, -11.1, -9.3], "spread": [3.1, 2.6, 2.1]}, "other_reactions": [{"equation": "Si–H* + HfCl₄ → Si–HfCl₃* + HCl", "r²SCAN+rVV10": {"top_eV": 1.73, "reaction_energy_with_the_by_product_in_the_gas_eV": 1.62}}]}, "SiO₂": {"cell": "1.45 nm², 101 atoms before the gas, 1×1 k-points and 540 eV", "whole_molecule": {"held_by": "2 bonds between its Hf and the face's O and 2 hydrogen bonds between its Cl and the face's H", "shortest_distances_Å": {"its Hf to the face's O": 2.32, "its Cl to the face's H": 2.36}, "its_most_stretched_bond": "Hf–Cl, by 6%", "bader_charge_of_the_bound_molecule_e": -0.04, "binding_energy_eV": {"r²SCAN+rVV10": -1.32, "rev-vdW-DF2": -1.03, "optB88-vdW": -1.28, "HSE06-D3(BJ)": -1.36, "ωB97M-V": -1.44, "spread": "0.41 eV (31%)"}, "vibrations": "calculated", "desorption": {"log10_prefactor_per_second_at_250_C": 17.4, "log10_rate_constant_per_second": {"r²SCAN+rVV10": [3.0, 5.7, 7.6], "rev-vdW-DF2": [6.4, 8.5, 9.9], "optB88-vdW": [3.5, 6.2, 8.0], "HSE06-D3(BJ)": [2.5, 5.4, 7.3], "ωB97M-V": [1.6, 4.6, 6.7], "spread": [4.8, 3.9, 3.2]}}}, "fastest_reaction_by_r²SCAN+rVV10_at_250_C": {"equation": "O–H* + HfCl₄ → O–HfCl₃* + HCl", "sort": "exchange of its Cl with the face's O–H", "lengths_at_its_top_Å": {"O–H, parting": 1.39, "H–Cl, forming": 1.43, "Hf–O, forming": 2.1}, "barrier_eV": {"r²SCAN+rVV10": 0.59, "rev-vdW-DF2": 0.57, "optB88-vdW": 0.59, "HSE06-D3(BJ)": 0.63, "ωB97M-V": 0.72, "spread": "0.15 eV (25%)"}, "top_eV": {"r²SCAN+rVV10": -0.73, "rev-vdW-DF2": -0.47, "optB88-vdW": -0.69, "HSE06-D3(BJ)": -0.73, "ωB97M-V": -0.72, "spread": "0.26 eV (36%)"}, "reaction_energy_with_the_by_product_in_the_gas_eV": {"r²SCAN+rVV10": -0.56, "rev-vdW-DF2": -0.43, "optB88-vdW": -0.59, "HSE06-D3(BJ)": -0.66, "ωB97M-V": -0.67, "spread": "0.24 eV (43%)"}, "desorption_barrier_of_the_by_product_eV": {"r²SCAN+rVV10": 0.5, "rev-vdW-DF2": 0.4, "optB88-vdW": 0.49, "HSE06-D3(BJ)": 0.43, "ωB97M-V": 0.49, "spread": "0.10 eV (20%)"}, "vibrations": "calculated", "log10_prefactor_per_second_at_250_C": 12.5}, "log10_rate_of_the_fastest_reaction_per_site_per_second": {"r²SCAN+rVV10": [4.2, 4.1, 4.0], "rev-vdW-DF2": [4.1, 3.7, 3.1], "optB88-vdW": [4.2, 4.1, 4.0], "HSE06-D3(BJ)": [4.2, 4.1, 4.0], "ωB97M-V": [4.1, 4.1, 4.0], "spread": [0.1, 0.4, 0.9]}}}, "comparison": {"about": "These are calculated steps on ideal slabs, and no forecast of whether or where a film grows, even where the methods agree. A rule that we built on such steps called 22 of 50 published cases of selective deposition rightly (44%), where always saying “no selectivity” gets 25. What follows comes from the same states as the rates above. The precursor's uptake is how often an empty site gains it for at least a second. Where the bound molecule stays that long, every collision is assumed to count, less any that a calculated saddle before that state turns back. Otherwise it's the collisions times the chance of its likeliest reaction that leaves its central atom there. It has a range where a product can fall back or carry that atom off, or where the whole molecule, if it ignored its neighbours, would fill most sites but leaves within a second, as the further step that uses that state up takes a second or no time. Where r²SCAN+rVV10 has a by-product leave within that second, its calculated exit is the further step, and gives no range.", "log10_of_the_precursor's_uptake_on_H-terminated Si(110)_over_that_on_SiO₂": {"r²SCAN+rVV10": ["-26.1 to -17.4", "-21.9 to -14.9", "-19.0 to -13.1"], "rev-vdW-DF2": ["-25.7 to -16.9", "-21.2 to -14.1", "-17.8 to -11.8"], "optB88-vdW": ["-24.9 to -15.8", "-20.9 to -13.6", "-18.2 to -12.0"], "HSE06-D3(BJ)": ["-22.7 to -14.6", "-19.2 to -12.6", "-16.7 to -11.2"], "ωB97M-V": ["-26.3 to -17.8", "-22.1 to -15.2", "-19.1 to -13.4"], "spread": [3.6, 2.9, 2.4]}, "at_250_C": "By r²SCAN+rVV10, on H-terminated Si(110) the precursor is taken up by reacting (Si–H* + HfCl₄ → Si–HfCl₃* + HCl), at under 10^-10 s⁻¹. On SiO₂ the precursor is taken up by reacting (O–H* + HfCl₄ → O–HfCl₃* + HCl), at about 10^4 s⁻¹. Its calculated uptake is at least tenfold faster on SiO₂ by all 5 methods."}, "run_times": {"about": "Measured hours of all the calculations that this pair draws on, most of which other records share. A card is a GPU.", "programs": ["dft", "dft", "PET-MAD-S 1.6.0", "simple-dftd3 1.7"], "r²SCAN+rVV10": {"core_hours": 88.46}, "rev-vdW-DF2": {"core_hours": 3.92}, "optB88-vdW": {"core_hours": 4.34}, "HSE06-D3(BJ)": {"core_hours": 34.71, "card_hours": 0.02}, "ωB97M-V": {"core_hours": 148.14, "card_hours": 0.05}, "searches, and other runs": {"core_hours": 67.57, "card_hours": 0.08}}}